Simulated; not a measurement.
{"formula": "Mn2IrGe", "space_group": "P4/mmm", "property": "Bader charges", "method": {"name": "r²SCAN, with Bader's analysis of the density", "program": "our DFT code", "known_error": "In our tests on over 100 crystals, our DFT code's and VASP's mean charges of an element differed by 0.01 e in the median, and by about 0.3 e at most, in perchlorates, where our DFT code's match a calculation with all the electrons."}, "notes": ["A Bader charge is not an oxidation state: in a salt it's usually smaller, and in an alloy it also counts how the atoms share the space.", "Our own script averages the atoms' charges, and gives any maximum of the density on a bond between two like atoms of a non-metal or metalloid to those atoms.", "Electrons between the atoms, as in an electride, count as an atom's unless the density has a maximum there.", "The values leave out spin–orbit coupling.", "The remaining notes are on the crystal's structure and ground state.", "r²SCAN can give a metal moments that are too large, or that the real one lacks, and can choose the wrong order.", "r²SCAN's large moments on Mn made several metals' volumes over 5% too large in our tests."], "caution": "The crystal's structure or ground state is in some doubt; see the notes after the results.", "values": {"mean_charges_e": {"Mn": 0.71, "Ir": -1.25, "Ge": -0.17}, "mean_basin_volumes_Å3": {"Mn": 10.7, "Ir": 19.9, "Ge": 15.0}}, "structure": {"cell": {"a": 3.827, "c": 3.843}, "sites": [["Mn", "2e", 0, 0.5, 0.5], ["Ir", "1a", 0, 0, 0], ["Ge", "1c", 0.5, 0.5, 0]], "relaxed_in": "r²SCAN", "starting_structure": "a calculated one from the Alexandria database"}, "ground_state": {"method": "r²SCAN", "program": "our DFT code", "energy_above_hull_meV_per_atom": 17, "magnetic_order": "antiferromagnetic"}, "notes_on_the_results": {"notes": ["The remaining notes are on the crystal's structure and ground state.", "In its magnetic order, a distortion shifts atoms by up to 0.02 Å, which is averaged out in the structure that is given."]}, "run_times": {"this_property": ["Our DFT code, r²SCAN single point with Bader charges (16 atoms, 400 k-points, spin-polarised): 30 s on 16 vCPUs (AMD EPYC)."]}}